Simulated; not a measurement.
{"film": "CuAl", "face": "η₂-CuAl(001)", "precursor": "Cu(hfac)(cod)", "co_reactants": ["AlH(CH3)2"], "abbreviations": {"cod": "1,5-cyclooctadiene, C8H12", "Hhfac": "hexafluoroacetylacetone (enol), C5H2O2F6", "hfac": "hexafluoroacetylacetonate, C5HO2F6"}, "about": "A calculated cycle of thermal atomic layer deposition (ALD), in growth on one face of the film itself, so it says nothing of nucleation on another material. Its values are calculated, and use a measurement only where they say so. The precursor and the process may never have been tried, and volatility wasn't calculated. * marks an adsorbed species, (g) a gas and (s) a solid. Formulas show which atoms are joined, and no multiple bonds.", "caveat": "In rev-vdW-DF2's tests of this slab with Cl, CO and an adatom, a finer k-mesh than the energies' moved an energy of adsorption by up to 0.02 eV (1.6%), a wider cell (where the site was the same) by 0.01 eV (1.1%), and more held layers by 0.05 eV (3.6%), where the percentages are of those energies' mean size. The film is taken to be this form of the crystal, though it may grow in another, or be amorphous.", "series": ["Thermal ALD on η₂-CuAl(001) with AlH(CH3)2, in which the metal's precursor changes", "Thermal ALD on η₂-CuAl(001) from Cu(hfac)(cod), in which the co-reactant changes", "Thermal ALD from Cu(hfac)(cod) and AlH(CH3)2, in which the film or its face changes"], "conditions": "Cu(hfac)(cod) at 10 Pa for 2 s, then AlH(CH3)2 at 100 Pa for 10 s, each followed by 5 s in vacuum. Single AlH(CH3)2 units are in equilibrium with larger molecules, which are taken to land as such units with no barrier.", "method": {"slab": "The slab was cut from the crystal at rev-vdW-DF2's lattice (a = 12.064, b = 4.085, c = 6.914 Å), and is 11.3 Å thick, with its lowest 70% of atoms held and Al and Cu outermost. That cell is monoclinic, with β = 124.9°. In rev-vdW-DF2 it had the lowest surface energy of 43 endings of 6 low-index faces that aren't polar, each in its smallest cell, at chemical potentials midway between those of the film's equilibria with its two neighbouring solids.", "dft": "Plane-wave PAW DFT in our DFT code. Each adsorbed fragment and each step was calculated alone on a slab about 11 to 14 Å wide. Learned potentials proposed poses and paths, and rev-vdW-DF2 gave the structures and the adsorbates' harmonic vibrations. r²SCAN+rVV10, optB88-vdW and RPBE are single points on those. optB88-vdW is close kin to rev-vdW-DF2, so their agreement shows little. RPBE has no dispersion, and can leave a molecule unbound on those structures, which acts as a false barrier to its landing, so its kinetics means little for bulky precursors.", "network": "The steps were listed by rule: the loss of each ligand, the scissions of small fragments, chosen transfers of H and of ligands, and the ways to volatile products. A step outside that list may be faster. A metal complex or silane that any of our cycles doses is taken only in the pose in which it lands, even where a step makes it on the face. Some have a form that is lower by 0.2 to about 2 eV, so such a step can be far too slow. A larger ligand breaks down only by the one or two routes that a rough search with the learned potential PET-MAD found easiest, and takes H in one order. That choice matters: for one Ru precursor, adding other cycles' carbon fragments cut the growth 7 to 600 times, and the precursor's own deposition thousands of times. The co-reactant by itself runs on all this cycle's steps, which depend on the precursor's ligands, so its own deposit, and whether growth counts as self-limited, can differ greatly between cycles on one face.", "rates": "Harmonic transition-state theory, on the adsorbates' own modes less a saddle's lowest, with those under 50 cm⁻¹ raised to that, and ideal gases with their full entropy. There's no tunnelling, and equivalent paths count once. Diffusion and a molecule's landing in its adsorbed state are assumed to have no barrier. An atom joins or leaves a solid, with no barrier, as a bare adatom. On a flat face a lone one usually lies well above the solid, so the last ligand may leave more easily at a real step or island. A metal atom can also do so with one of the face's O, as at a kink, and in a further run with one halogen. Either can give etching, which may or may not be real. Where DFT's layers of a compound film's own elements, or of Al or Zn, gather into islands, atoms also pass straight between those and the solids, which can speed etching as well as growth, though a step's values are a lone adatom's. Other atoms first have to leave theirs.", "simulation": "Our own mean-field rate equations, with 15 sites a nm² and nothing fitted to measurements, ran from the clean face for up to 100 cycles. Residues can go on building up for thousands, so even a growth that isn't marked as still changing may later fall, or stop. By-products never return, one with a metal, Si or B but no C or H leaves no faster than its vapour pressure in that functional allows (where it isn't also a reactant, and the calculated solids and 100 Pa of O2 can make it up; RPBE's is often many powers of ten above the others', and can give false etching), and the face keeps its structure. In a cycle, residues stay on top and block the face, and a solid that their chemical potentials favour is only noted. The precursor was also run by itself, on the steps that all its cycles on this face share, and once more with its metal's carbides, nitrides, oxides and phosphides free to grow and one atomic layer of the film within reach. Any carbon of its own can also become graphite, with no barrier, in a third such run, and in no other. In those three its own O, and its N except on a nitride, are crowded as its other fragments are. No other solid has a surface of its own, so the model can miss the growth of an oxide that ends a real window. The cycles ended sooner only where they repeated exactly, or were very slow to integrate. Any others are marked as still changing if their deposit varied by over 5% plus 0.005 atoms a nm² in the last 30, unless they swing. A swing's mean can depend on the time steps. The metal and each calculated compound of the film's two elements can grow, with no barrier to nucleation or to mixing, though a bare metal atom reaches a compound only through its pure solid, and one atomic layer of the earlier film can react in each cycle, or in the whole of a reactant's run by itself. Many windows rest on that depth. Bare foreign adatoms that are under 1e-20 a site name no solid, unless the face also holds islands of them, or bare carbon chains.", "crowding": "A fragment's binding weakens as in DFT's layers of it, or of one with the same two or more atoms other than H, and steeply beyond the densest, which a small cell can make too sharp for a large ligand. Any other, and NH3, is raised by the layer's spreading pressure times its van der Waals footprint, and if it's volatile by at most its binding. Any attraction in DFT's layers is left out, unless single atoms gather into islands. A gas with a calculated vapour pressure counts as volatile above 1e-4 Pa, a sharp switch that can itself start or stop the growth. Only this cycle's own layers lend their curves, so another cycle on this face may crowd the same fragment differently. A molecule that may lie on top of the layer takes almost no room, so one that evaporates slowly can pile up past a layer. A metal complex's saddle is raised as its reactants are, and any other by the mean of its two sides. There are no hydrogen bonds between unlike species, so NH3 and H2O are hindered too much. In 5678 of our rev-vdW-DF2 calculations of a fragment or a saddle in a layer of another, made after this rule was chosen, the mean rise was 0.52 eV, and 0.80 eV by this rule, whose mean error was 0.50 eV (77% of the rises' mean size). 40% of those layers were of O, CO, Cl or F, and 75% on pure metals. A full layer can jam, since a step's products need their whole size in it, which can give a false lack of growth. Growth can be very sensitive to those sizes: making one residue 7% smaller cut one cycle's a hundredfold, and giving fragments that differ only in H their own sizes, in place of one, moved some onsets by over 200 K, in several functionals alike. The model also assumes that H crowds only H, that bare metal atoms crowd only each other, that a co-reactant's own O, N, halogen, Si, B, Al or Zn species crowd only each other (but for O beside a halide or oxide precursor), and that all the rest crowd each other. In DFT's layers those groups do crowd each other. The assumption stands in for a real layer's defects and for reactions on top of it, so the groups' amounts can add up to more than a real face holds. One further run has a single group. Where a layer was calculated in two cells, and its lone fragment binds more strongly in the wider one than in the narrower, that gain is left out, as is any smaller repulsion."}, "checks_against_measurements": ["This model missed our pass mark against published processes (70% of each outcome right, and temperatures within 50 K, better than guessing their median and 75% in order). So did an earlier version, whose cases guided its changes. It ran at its own doses, on flat faces, and is fitted to no case, but wasn't built blind to any. Growth counted, self-limited or not, at any temperature that the paper tried, unless one foreign solid stayed favoured. The figures are rev-vdW-DF2's. Its new cases are too few for a pass. Of 6 processes that grew the metal, it grew it in 3, but all of those are just old cases with one more dose. In 6 that grew an oxide or a nitride, it grew no metal, but nothing else either. For 7 precursors, its temperatures of decomposition were a mean 219 K from the published ones (42% of the absolute temperature; +162 K with its sign), or 120 K (23%; +40 K) if their carbon can become graphite, against 85 K for guessing their median. Many of the published ones are only upper bounds, and one is disputed. On the old cases, which are no test of the changes, it grew the metal in 19 of the 24 that did (RPBE in 4, and rev-vdW-DF2 in 2 if every adsorbate crowds every other), and wrongly in 3 of the 11 that didn't. It was off by 78 K (16%; +58 K) in 18 lowest reported temperatures of growth, against 47 K for guessing, and by 267 K (50%; +255 K) in 8 of decomposition, or 126 K (24%; +37 K) with graphite, against 86 K. Temperatures outside 50 to 650 °C count as those ends, and without graphite 9 of the 15 precursors didn't decompose below 650 °C. Most of the processes that grew the metal burn the ligands of Ru, Rh or Ir, and none confirms the model's growth from a chloride, or of a silicide or an aluminide.", "The model also missed our pass mark on published processes for Co, Cu, Ni, Pt, W and four nitrides, with no silicide or aluminide among them. They were listed beforehand, but the model was then changed after runs on closely related cycles, and a few weren't calculated. In rev-vdW-DF2 it grew the metal in 13 of 15 that did (7 if every adsorbate crowds every other, and 4 in RPBE), though two of those were only a Cu precursor's own decomposition. The count stayed at 13 until more of nitrogen's steps were added, which made it 14, but that came after these results had been seen, so the gain is no test. It grew the metal in just 2 of 12 more that had been set aside as poorer tests. It grew a conducting nitride in 2 of 10 that did, and only from 450 °C. Of 28 that gave an oxide, another nitride or nothing, it wrongly grew the conductor in 11 (4 with that crowding), and nothing in 14. With O₂ or O₃ as the only co-reactant, all 12 processes of Co, Cu, Ni and W really gave oxides, but it gave the metal in 7. It was off by a mean 122 K (23% of the absolute temperature; +89 K with its sign) in 11 lowest reported temperatures of growth, most of all on the nitrides, against 79 K for guessing their median. In 11 temperatures of decomposition, many only bounds and none on Cu or Ni, it was off by 264 K (51%; +264 K), or 135 K (26%; +84 K) with graphite, against 66 K. Those figures count as 650 °C the 2 that didn't grow below that, and the 7 that didn't decompose (1 with graphite).", "Against the tabulated enthalpies of 26 whole reactions of 12 precursors (halides, carbonyls and RuO₄), for each molecule of precursor, the mean absolute error was 1.57 eV (47% of the mean size) in rev-vdW-DF2, 1.59 (47%) in r²SCAN+rVV10, 1.94 (57%) in optB88-vdW and 1.76 (52%) in RPBE. Every one was too far uphill in every method, so the methods' spread doesn't show this error. VASP repeated three of them in all but RPBE, and was a further 0.05 to 0.36 eV uphill (2% to 13% of the error). In rev-vdW-DF2, 93 differences between them of over 0.3 eV (5.1 on average) were 15% off, and 95% had the right sign. So rev-vdW-DF2 missed our pass mark (0.5 eV and 15%). For 3 that burn two precursors' ligands, the mean absolute error was 5.53 eV (8.9% of the mean size) in rev-vdW-DF2, 4.46 (7.1%) in r²SCAN+rVV10, 5.67 (9.1%) in optB88-vdW and 4.88 (7.8%) in RPBE. So rev-vdW-DF2 missed our pass mark (the same).", "Against 15 barriers of small molecules on Ru, Rh, Ir and NiAl, derived from measurements (three are those of functionals that match molecular beams, one of them RPBE), the mean absolute error was 0.41 eV (46% of the mean size) in rev-vdW-DF2, 0.50 (55%) in r²SCAN+rVV10, 0.35 (39%) in optB88-vdW and 0.16 (18%) in RPBE. On average rev-vdW-DF2 put the 7 from the gas 0.56 eV (77%) too low, the 5 splittings on the surface 0.29 eV (31%) too low and the 3 recombinations 0.28 eV (22%) too high. In rev-vdW-DF2, 29 differences between them of over 0.2 eV (0.87 on average) were 58% off, and 86% had the right sign. So rev-vdW-DF2 missed our pass mark (0.2 eV and 25%, with differences under 50% off and 85% right in sign). RPBE met it. Trends between faces are barely tested. No measured case had a halogen, a precursor or a large ligand, or was on Mo or a silicide.", "Against 9 binding energies of H, O and small molecules on Ru, Rh and Ir, derived from measurements, the mean absolute error was 0.33 eV (29% of the mean size) in rev-vdW-DF2, 0.49 (43%) in r²SCAN+rVV10, 0.33 (29%) in optB88-vdW and 0.29 (25%) in RPBE. In rev-vdW-DF2, all of them were too strong. RPBE's error is mostly that of NH₃ and two alkanes, which it binds too weakly or not at all. In rev-vdW-DF2, 7 differences between them of over 0.2 eV (0.61 on average) were 25% off, and 100% had the right sign. So rev-vdW-DF2 missed our pass mark (0.2 eV and 25%, with differences under 50% off and 85% right in sign). Trends between faces are barely tested. No measured case had a halogen, a precursor or a large ligand, or was on Mo or a compound."], "this_network": {"fragments": 127, "steps": {"with a saddle": 159, "with no saddle on their lowest proposed path": 5, "with an estimated top": 5, "dropped, since a fragment of theirs falls apart by itself": 1, "left out for want of a value": 1}, "layers": 16, "left_out": ["AlH(hfac)* → AlH* + hfac*"]}, "how_steps_are_given": "Each functional's list is the reaction energy and the barrier (electronic, in eV), and log10 of the rate constant per second at 200, 300 and 400 °C. All are for the bare face, and count from reactants that lie apart, so crowding changes them. A rate is the constant times each reactant's coverage, and a landing's is for one site at its dose's pressure. The bonds and the prefactor are rev-vdW-DF2's, and the prefactor goes with the electronic barrier at 300 °C. The lists of fastest steps rank only scissions, chosen transfers and desorption, and not additions or most other reverse steps, which may be faster.", "cycle": {"simulation": "rev-vdW-DF2's at 375 °C", "outcome": "the cycles deposit an excess of the co-reactant's metal, off the film's composition, with solid Al2O3 favoured; the co-reactant by itself, from the clean face, goes on depositing its own metal", "its last cycle's balance for each Cu atom, to two figures, without traces but with side reactions, which an endless supply of gas can make huge": "Cu(hfac)(cod)(g) + 760000 [AlH(CH3)2]2(g) + 230 [AlH(CH3)2]3(g) + 1.8e+07 AlH(CH3)2(g) → 0.12 Cu2Al3(s) + 0.7 CuAl2(s) + 0.055 CuAl(s) + 6.5e+06 Al(s) + 1.3e+07 Al(CH3)3(g) + 9500 AlH2(CH3)(g) + 0.28 AlH3(g) + 0.5 cod(g) + 0.5 cyclo[CH2CH2CHCHCHCHCHCH](g) + CH3CCH(g) + 0.23 C2H4(g) + 0.77 C2H2(g) + 9.7e+06 H2(g) + 250 CH3(g) + 320 CH4(g) + 2 H2O(g) + 6 HF(g)", "route": "A closed route for one unit of film, which doesn't run at any useful rate. It's pieced together from the commonest steps in any of that simulation's cycles, with a preference for taking up a co-reactant and for ordinary by-products.", "net": {"reaction": "Cu(hfac)(cod)(g) + 2/3 [AlH(CH3)2]3(g) → CuAl(s) + Al(hfac)(CH3)2(g) + cod(g) + 2 CH4(g)", "electronic energy, and free energy at 200, 300 and 400 °C with each gas at 1 bar, in eV": {"rev-vdW-DF2": [-2.89, -4.17, -4.45, -4.72], "r²SCAN+rVV10": [-3.0, -4.28, -4.56, -4.83], "optB88-vdW": [-2.65, -3.93, -4.21, -4.47], "RPBE": [-3.18, -4.46, -4.74, -5.01]}, "agreement": "The functionals agree on the sign at 300 °C, where they differ by up to 0.53 eV, or 12% of its mean size.", "by_other_methods": {"about": "Enthalpy at 298 K, partly from measurement. The gases and the solid's free atoms are in each method, in Gaussians, with rev-vdW-DF2's vibrations. The atoms condense by their elements' measured enthalpies of sublimation (CRC Handbook, 2000), and a compound forms from its elements in rev-vdW-DF2. It has no spin–orbit coupling, whose lowering of a heavy atom would put deposition further downhill. No rate or simulation uses it. Against the tabulated enthalpies of 12 reductions of gaseous halides and oxides by H₂, the mean absolute error was 0.46 eV (20% of the mean size) in ωB97M-V, 0.55 (23%) in ωB97M(2) and 0.35 (15%) in CCSD(T). So ωB97M-V missed our pass mark (0.5 eV and 15%). On the 26 reactions by which the slabs' methods were checked, the mean absolute error was 0.72 eV (21% of the mean size) in ωB97M-V, 0.85 (25%) in ωB97M(2) and 0.32 (9.4%) in CCSD(T). On the 3 that burn ligands, the mean absolute error was 1.68 eV (2.7% of the mean size) in ωB97M-V, 1.68 (2.7%) in ωB97M(2) and 0.32 (2.1%) in CCSD(T) (on the 1 that gave a value). No scored case had Rh or Ir.", "enthalpy_at_25_°C_eV": {"ωB97M-V": -2.76, "ωB97M(2)": -2.38}}}, "doses": [{"dose": "Cu(hfac)(cod)", "sum": "2 Al(s) + Cu(hfac)(cod)(g) → CuAl(s) + Al(hfac)* + cod(g)", "steps": [{"step": "Cu(hfac)(cod)(g) → Cu(hfac)(cod)*", "rev-vdW-DF2": [-3.26, 0.0, 3.6, 3.6, 3.5], "r²SCAN+rVV10": [-3.56, 0.0, 3.6, 3.6, 3.5], "optB88-vdW": [-3.63, 0.0, 3.6, 3.6, 3.5], "RPBE": [-1.13, 0.0, 3.6, 3.6, 3.5]}, {"step": "Cu(hfac)(cod)* → Cu(cod)* + hfac*", "note": "Its lowest proposed path had no saddle. Any further barrier is the height of a pose on that path over the lowest one.", "rev-vdW-DF2": [-0.78, 0.0, 13.0, 13.1, 13.1], "r²SCAN+rVV10": [-0.73, 0.0, 13.0, 13.1, 13.1], "optB88-vdW": [-0.65, 0.0, 13.0, 13.1, 13.1], "RPBE": [-0.47, 0.35, 9.1, 9.7, 10.2], "log10_prefactor": 13.1}, {"step": "Cu(cod)* → Cu* + cod*", "rev-vdW-DF2": [0.15, 0.94, 3.1, 4.9, 6.1], "r²SCAN+rVV10": [0.62, 1.47, -2.5, 0.2, 2.2], "optB88-vdW": [-0.08, 0.7, 5.7, 7.0, 7.9], "RPBE": [-0.13, 0.56, 7.2, 8.2, 8.9], "bonds_at_the_saddle": "Cu–C 4.13 Å", "log10_prefactor": 13.2}, {"step": "cod* → cod(g)", "rev-vdW-DF2": [1.38, 1.38, 3.5, 6.0, 7.8], "r²SCAN+rVV10": [1.35, 1.35, 3.8, 6.3, 8.0], "optB88-vdW": [1.53, 1.53, 1.9, 4.7, 6.6], "RPBE": [0.26, 0.26, 13.0, 13.1, 13.1], "log10_prefactor": 18.1}, {"step": "Al(s) → Al*", "times": "2", "reaction_energy_eV": {"rev-vdW-DF2": 0.15, "r²SCAN+rVV10": 0.38, "optB88-vdW": 0.03, "RPBE": 0.23}}, {"step": "Al* + hfac* → Al(hfac)*", "rev-vdW-DF2": [-0.4, 2.2, 4.1, 5.4], "r²SCAN+rVV10": [-0.58, 1.03, 2.1, 4.0, 5.3], "optB88-vdW": [-0.32, 1.1, 1.4, 3.4, 4.8], "RPBE": [-0.17, 1.23, 0.0, 2.2, 3.8], "bonds_at_the_saddle": "Al–O 3.64 Å", "log10_prefactor": 13.1}, {"step": "Cu* → Cu(s)", "reaction_energy_eV": {"rev-vdW-DF2": -0.56, "r²SCAN+rVV10": -0.84, "optB88-vdW": -0.5, "RPBE": -0.47}}, {"step": "4 Cu(s) + Al* → Cu4Al(s)", "times": "1/4", "reaction_energy_eV": {"rev-vdW-DF2": -0.73, "r²SCAN+rVV10": -0.99, "optB88-vdW": -0.61, "RPBE": -0.83}}, {"step": "1/3 Cu4Al(s) + Al* → 4/3 CuAl(s)", "times": "3/4", "reaction_energy_eV": {"rev-vdW-DF2": -0.55, "r²SCAN+rVV10": -0.81, "optB88-vdW": -0.44, "RPBE": -0.59}}]}, {"dose": "AlH(CH3)2", "sum": "Al(hfac)* + 2/3 [AlH(CH3)2]3(g) → 2 Al(s) + Al(hfac)(CH3)2(g) + 2 CH4(g)", "steps": [{"step": "[AlH(CH3)2]3(g) → 3 AlH(CH3)2*", "times": "2/3", "rev-vdW-DF2": [-2.66, 0.0, 2.6, 1.5, -1.0], "r²SCAN+rVV10": [-3.19, 0.0, 2.7, 2.1, 1.0], "optB88-vdW": [-2.56, 0.0, 3.2, 2.1, -0.3], "RPBE": [-0.95, 0.0, 0.3, -2.1, -4.8]}, {"step": "AlH(CH3)2* → Al(CH3)2* + H*", "times": "2", "rev-vdW-DF2": [0.24, 0.68, 6.6, 7.8, 8.6], "r²SCAN+rVV10": [0.39, 0.74, 5.9, 7.2, 8.2], "optB88-vdW": [0.2, 0.74, 5.9, 7.2, 8.2], "RPBE": [0.26, 0.75, 5.8, 7.2, 8.1], "bonds_at_the_saddle": "Al–H 2.62 Å", "log10_prefactor": 13.7}, {"step": "Al(CH3)2* → Al(CH3)* + CH3*", "times": "2", "rev-vdW-DF2": [-0.18, 0.36, 9.6, 10.2, 10.7], "r²SCAN+rVV10": [0.06, 0.47, 8.4, 9.3, 9.9], "optB88-vdW": [-0.29, 0.32, 10.1, 10.7, 11.1], "RPBE": [-0.4, 0.3, 10.3, 10.8, 11.3], "bonds_at_the_saddle": "Al–C 3.56 Å", "log10_prefactor": 13.5}, {"step": "Al(hfac)* + CH3* → Al(hfac)(CH3)*", "rev-vdW-DF2": [-0.64, 0.62, 5.7, 6.8, 7.6], "r²SCAN+rVV10": [-0.86, 0.52, 6.7, 7.7, 8.4], "optB88-vdW": [-0.64, 0.64, 5.5, 6.6, 7.5], "RPBE": [-0.68, 0.42, 7.8, 8.6, 9.1], "bonds_at_the_saddle": "Al–C 2.78 Å", "log10_prefactor": 12.3}, {"step": "Al(hfac)(CH3)* + CH3* → Al(hfac)(CH3)2*", "rev-vdW-DF2": [0.59, 1.17, -0.4, 1.8, 3.3], "r²SCAN+rVV10": [0.55, 1.14, 0.0, 2.1, 3.5], "optB88-vdW": [0.59, 1.19, -0.6, 1.6, 3.1], "RPBE": [0.76, 1.33, -2.1, 0.4, 2.1], "bonds_at_the_saddle": "Al–C 2.48 Å", "log10_prefactor": 12.1}, {"step": "Al(hfac)(CH3)2* → Al(hfac)(CH3)2(g)", "rev-vdW-DF2": [2.78, 2.78, -9.0, -3.9, -0.4], "r²SCAN+rVV10": [3.05, 3.05, -11.9, -6.3, -2.4], "optB88-vdW": [3.06, 3.06, -12.1, -6.4, -2.5], "RPBE": [0.69, 0.69, 13.0, 13.1, 13.1], "log10_prefactor": 20.5}, {"step": "Al(CH3)* + H* → Al* + CH4*", "times": "2", "rev-vdW-DF2": [-0.07, 1.37, -1.8, 0.8, 2.5], "r²SCAN+rVV10": [-0.1, 1.28, -0.8, 1.6, 3.2], "optB88-vdW": [0.01, 1.5, -3.2, -0.4, 1.5], "RPBE": [-0.09, 1.44, -2.5, 0.1, 2.0], "bonds_at_the_saddle": "Al–C 2.23 Å, C–H 1.50 Å", "log10_prefactor": 12.8}, {"step": "CH4* → CH4(g)", "times": "2", "rev-vdW-DF2": [0.13, 0.13, 11.1, 11.2, 11.2], "r²SCAN+rVV10": [0.14, 0.14, 11.0, 11.1, 11.1], "optB88-vdW": [0.17, 0.17, 10.8, 10.9, 10.9], "RPBE": [-0.05, 0.0, 13.0, 12.8, 12.6], "log10_prefactor": 12.3}, {"step": "Al* → Al(s)", "times": "2", "reaction_energy_eV": {"rev-vdW-DF2": -0.15, "r²SCAN+rVV10": -0.38, "optB88-vdW": -0.03, "RPBE": -0.23}}]}]}, "competing_reactions": {"fastest_steps_of_each_reactant_and_ligand": {"Cu(hfac)(cod)*": [{"step": "Cu(hfac)(cod)* → Cu(cod)* + hfac*", "values": "as above"}, {"step": "Cu(hfac)(cod)* → Cu(CF2C(O)CHC(CF3)O)(cod)* + F*, with no saddle by assumption", "note": "Many starts of Cu(hfac)(cod)* fell apart as they relaxed on the learned potential PET-MAD, so the simulation lets it split and rejoin with no saddle, beside any path that has one. DFT didn't test that.", "reaction_energy_eV": {"rev-vdW-DF2": -1.88, "r²SCAN+rVV10": -1.76, "optB88-vdW": -2.05, "RPBE": -1.58}}, {"step": "Cu(hfac)(cod)* → Cu(hfac)* + cod*", "rev-vdW-DF2": [-0.75, 0.47, 9.0, 9.8, 10.4], "r²SCAN+rVV10": [-0.55, 0.67, 6.8, 8.0, 8.9], "optB88-vdW": [-0.78, 0.43, 9.4, 10.1, 10.7], "RPBE": [-0.61, 0.52, 8.5, 9.4, 10.0], "bonds_at_the_saddle": "Cu–C 3.60 Å", "log10_prefactor": 14.0}, {"step": "Cu(hfac)(cod)* → Cu(hfac)(cod)(g)", "rev-vdW-DF2": [3.26, 3.26, -14.7, -8.7, -4.5], "r²SCAN+rVV10": [3.56, 3.56, -17.8, -11.3, -6.8], "optB88-vdW": [3.63, 3.63, -18.6, -11.9, -7.3], "RPBE": [1.13, 1.13, 8.1, 10.1, 11.4], "log10_prefactor": 20.0}], "AlH(CH3)2*": [{"step": "AlH(CH3)2* → AlH(CH3)* + CH3*", "note": "Its lowest proposed path had no saddle. Any further barrier is the height of a pose on that path over the lowest one.", "rev-vdW-DF2": [-0.3, 0.2, 12.0, 12.5, 12.8], "r²SCAN+rVV10": [-0.08, 0.32, 10.7, 11.4, 11.9], "optB88-vdW": [-0.39, 0.14, 12.6, 13.0, 13.1], "RPBE": [-0.43, 0.09, 13.0, 13.1, 13.1], "log10_prefactor": 14.2}, {"step": "AlH(CH3)2* → Al(CH3)2* + H*", "values": "as above"}, {"step": "AlH(CH3)2* → AlH(CH3)2(g)", "rev-vdW-DF2": [1.75, 1.75, 0.3, 3.3, 5.5], "r²SCAN+rVV10": [2.03, 2.03, -2.7, 0.9, 3.4], "optB88-vdW": [1.75, 1.75, 0.3, 3.4, 5.5], "RPBE": [1.03, 1.03, 8.1, 9.8, 10.9], "log10_prefactor": 18.8}], "cod*": [{"step": "cod* → cod(g)", "values": "as above"}, {"step": "cod* → cyclo[CH2CH2CHCHCH2CHCHCH]* + H*", "rev-vdW-DF2": [0.24, 0.92, 4.1, 5.5, 6.5], "r²SCAN+rVV10": [0.3, 0.96, 3.6, 5.1, 6.2], "optB88-vdW": [0.18, 0.94, 3.8, 5.3, 6.3], "RPBE": [0.57, 1.26, 0.4, 2.5, 4.0], "bonds_at_the_saddle": "C–H 1.81 Å", "log10_prefactor": 13.6}], "hfac*": [{"step": "hfac* → CF2C(O)CHC(CF3)O* + F*", "rev-vdW-DF2": [-1.87, 0.01, 12.6, 12.6, 12.6], "r²SCAN+rVV10": [-1.89, 0.0, 12.9, 12.8, 12.8], "optB88-vdW": [-1.96, 0.0, 12.7, 12.7, 12.7], "RPBE": [-2.03, 0.06, 12.0, 12.1, 12.1], "bonds_at_the_saddle": "C–F 1.57 Å", "log10_prefactor": 12.6}, {"step": "hfac* → CF3C(O)CC(CF3)O* + H*", "rev-vdW-DF2": [0.68, 1.77, -3.5, -0.4, 1.7], "r²SCAN+rVV10": [0.75, 1.81, -3.9, -0.8, 1.4], "optB88-vdW": [0.67, 1.91, -4.9, -1.7, 0.6], "RPBE": [0.55, 1.67, -2.4, 0.5, 2.5], "bonds_at_the_saddle": "C–H 1.56 Å", "log10_prefactor": 15.1}], "CH3*": [{"step": "CH3* → CH2* + H*", "rev-vdW-DF2": [0.47, 1.75, -4.9, -2.0, 0.1], "r²SCAN+rVV10": [0.65, 1.89, -6.4, -3.1, -0.9], "optB88-vdW": [0.37, 1.79, -5.3, -2.3, -0.1], "RPBE": [0.61, 1.88, -6.2, -3.0, -0.8], "bonds_at_the_saddle": "C–H 1.62 Å", "log10_prefactor": 13.5}, {"step": "CH3* → CH3(g)", "rev-vdW-DF2": [2.46, 2.46, -9.4, -5.0, -2.0], "r²SCAN+rVV10": [2.31, 2.31, -7.8, -3.7, -0.9], "optB88-vdW": [2.5, 2.5, -9.7, -5.3, -2.2], "RPBE": [2.09, 2.09, -5.4, -1.8, 0.8], "log10_prefactor": 16.6}]}, "the_precursor_alone": {"about": "One dose and purge of the precursor on the clean face at 400 °C, in rev-vdW-DF2's simulation.", "gases_given_off_less_taken_up_per_nm2": {"Cu(hfac)(cod)(g)": -1.1, "H2(g)": 0.86, "cod(g)": 0.52, "cyclo[CHCHCHCHCHCHCHCH](g)": 0.34, "cyclo[CH2CH2CHCHCHCHCHCH](g)": 0.19}, "left_on_each_nm2": {"F*": 6.3, "O*": 1.1, "CCCHC(C)O*": 1.0, "Al*": 0.78, "Cu*": 0.3}, "one_of_its_routes": "4/5 CuAl(s) + Cu(hfac)(cod)(g) → 1/5 Cu9Al4(s) + cod(g) + CCCHC(C)O* + 6 F* + O*", "steps": [{"step": "Cu(hfac)(cod)(g) → Cu(hfac)(cod)*", "values": "as above"}, {"step": "Cu(hfac)(cod)* → Cu(CF2C(O)CHC(CF3)O)(cod)* + F*, with no saddle by assumption", "values": "as above"}, {"step": "Cu(CF2C(O)CHC(CF3)O)(cod)* → Cu(cod)* + CF2C(O)CHC(CF3)O*", "rev-vdW-DF2": [-0.77, 10.4, 11.1, 11.6], "r²SCAN+rVV10": [-0.86, 0.35, 10.2, 10.9, 11.5], "optB88-vdW": [-0.56, 0.38, 9.9, 10.7, 11.2], "RPBE": [-0.91, 0.0, 13.0, 13.1, 13.1], "bonds_at_the_saddle": "Cu–O 2.77 Å", "log10_prefactor": 14.0}, {"step": "CF2C(O)CHC(CF3)O* → CF3C(O)CHC(CF)O* + F*", "note": "Its lowest proposed path had no saddle. Any further barrier is the height of a pose on that path over the lowest one.", "rev-vdW-DF2": [-1.8, 0.08, 12.2, 12.3, 12.4], "r²SCAN+rVV10": [-1.74, 0.1, 12.0, 12.1, 12.2], "optB88-vdW": [-1.96, 0.04, 12.5, 12.6, 12.6], "RPBE": [-1.72, 0.14, 11.5, 11.7, 11.9], "log10_prefactor": 13.0}, {"step": "CF3C(O)CHC(CF)O* → CF2C(O)CHC(CF)O* + F*", "rev-vdW-DF2": [-1.53, 0.24, 10.1, 10.5, 10.8], "r²SCAN+rVV10": [-1.55, 0.23, 10.2, 10.6, 10.9], "optB88-vdW": [-1.69, 0.21, 10.4, 10.7, 11.0], "RPBE": [-1.03, 0.4, 8.4, 9.2, 9.7], "bonds_at_the_saddle": "C–F 1.58 Å", "log10_prefactor": 12.6}, {"step": "Cu(cod)* → Cu* + cod*", "values": "as above"}, {"step": "cod* → cod(g)", "values": "as above"}, {"step": "CF2C(O)CHC(CF)O* → CC(O)CHC(CF2)O* + F*", "rev-vdW-DF2": [-2.48, 0.4, 8.9, 9.6, 10.2], "r²SCAN+rVV10": [-2.61, 0.4, 8.9, 9.6, 10.2], "optB88-vdW": [-2.48, 0.42, 8.6, 9.4, 10.0], "RPBE": [-2.77, 0.37, 9.2, 9.9, 10.4], "bonds_at_the_saddle": "C–F 1.72 Å", "log10_prefactor": 13.1}, {"step": "CC(O)CHC(CF2)O* → CC(O)CHC(CF)O* + F*", "rev-vdW-DF2": [-1.58, 0.18, 11.2, 11.5, 11.7], "r²SCAN+rVV10": [-1.69, 0.16, 11.5, 11.7, 11.9], "optB88-vdW": [-1.72, 0.12, 11.9, 12.1, 12.2], "RPBE": [-1.39, 0.28, 10.2, 10.7, 11.0], "bonds_at_the_saddle": "C–F 1.82 Å", "log10_prefactor": 13.1}, {"step": "CC(O)CHC(CF)O* → CC(O)CHC(C)O* + F*", "rev-vdW-DF2": [-2.13, 0.15, 12.2, 12.4, 12.6], "r²SCAN+rVV10": [-2.06, 0.29, 10.7, 11.2, 11.5], "optB88-vdW": [-2.17, 0.09, 12.8, 12.9, 13.0], "RPBE": [-2.11, 0.1, 12.8, 12.9, 13.0], "bonds_at_the_saddle": "C–F 1.93 Å", "log10_prefactor": 13.7}, {"step": "CC(O)CHC(C)O* → CCCHC(C)O* + O*", "rev-vdW-DF2": [-0.87, 0.96, 3.5, 5.2, 6.5], "r²SCAN+rVV10": [-0.66, 1.09, 2.1, 4.1, 5.5], "optB88-vdW": [-1.11, 0.77, 5.5, 6.9, 7.9], "RPBE": [-0.94, 0.9, 4.1, 5.8, 6.9], "bonds_at_the_saddle": "C–O 1.90 Å", "log10_prefactor": 13.7}, {"step": "Cu* → Cu(s)", "values": "as above"}, {"step": "9/5 CuAl(s) → 1/5 Cu9Al4(s) + Al*", "times": "4/9", "reaction_energy_eV": {"rev-vdW-DF2": 0.4, "r²SCAN+rVV10": 0.63, "optB88-vdW": 0.31, "RPBE": 0.45}}, {"step": "9/4 Cu(s) + Al* → 1/4 Cu9Al4(s)", "times": "4/9", "reaction_energy_eV": {"rev-vdW-DF2": -0.84, "r²SCAN+rVV10": -1.13, "optB88-vdW": -0.69, "RPBE": -0.91}}]}, "by_thermodynamics": {"about": "Each reactant's most favourable overall reaction by itself or with the film, whatever its rate, among the calculated solids and this network's gases, by rev-vdW-DF2's free energy at 300 °C.", "Cu(hfac)(cod)": {"reaction": "151/5 CuAl(s) + Cu(hfac)(cod)(g) → 52/15 Cu9Al4(s) + 2/3 Al2O3(s) + 13/4 Al4C3(s) + 2 AlF3(s) + 13/4 CH4(g)", "electronic energy, and free energy at 200, 300 and 400 °C with each gas at 1 bar, in eV": {"rev-vdW-DF2": [-27.51, -28.57, -28.67, -28.8], "r²SCAN+rVV10": [-30.35, -31.41, -31.51, -31.64], "optB88-vdW": [-30.02, -31.08, -31.18, -31.31], "RPBE": [-22.16, -23.22, -23.32, -23.45]}, "agreement": "The functionals agree on the sign at 300 °C, where they differ by up to 8.19 eV, or 29% of its mean size."}, "AlH(CH3)2": {"reaction": "AlH(CH3)2(g) → 1/4 Al4C3(s) + H2(g) + 5/4 CH4(g)", "electronic energy, and free energy at 200, 300 and 400 °C with each gas at 1 bar, in eV": {"rev-vdW-DF2": [-1.36, -1.75, -1.82, -1.89], "r²SCAN+rVV10": [-1.48, -1.88, -1.94, -2.01], "optB88-vdW": [-1.33, -1.72, -1.79, -1.85], "RPBE": [-0.99, -1.39, -1.45, -1.52]}, "agreement": "The functionals agree on the sign at 300 °C, where they differ by up to 0.49 eV, or 28% of its mean size."}}, "decomposition_in_the_gas": {"method": "Single points in Gaussian bases in our DFT code, on PBE0-D3(BJ) structures, for the single steps that a search with the learned potential OrbMol-v2 found likeliest. Saddles have transition-state theory's rates, and bonds that break without one a ceiling, from rejoining at every collision. The rates are for 10 Pa of the vapour in 100 Pa of N2, and are forward ones alone, so less is lost where the products rejoin. Surfaces, chains and routes of several steps aren't counted, and can be far faster. Against 5 measured rates of silanes' and aluminium alkyls' eliminations at high pressure, the rates were off by a mean factor of 18.1 in ωB97M-V, 19.8 in PBE0-D3(BJ) and 86.0 in r²SCAN-D4. As free-energy barriers, in ωB97M-V, 8 differences between them of over 0.2 eV (0.68 on average) were 29% off, and 100% had the right sign. So ωB97M-V missed our pass mark (tenfold, with differences under 50% off and 85% right in sign). No transition metal's rate was checked, nor the slowing at low pressure. These rates aren't in the simulation.", "Cu(hfac)(cod)": {"fastest_at_400_°C": "Cu(hfac)(cod) → Cu(hfac) + cod", "doubts": ["A cyclic diene can pass its hydrogens to the metal and on to another ligand, or lose them as H2, in several steps, which the total lacks."], "log10 of a ceiling on the calculated channels' forward rate per second at 200, 300 and 400 °C": {"ωB97M-V": [0.4, 3.7, 6.0], "PBE0-D3(BJ)": [-0.7, 2.9, 5.3], "r²SCAN-D4": [-4.5, -0.3, 2.7], "ωB97M(2)": [-2.8, 1.1, 3.8]}}, "AlH(CH3)2": {"fastest_at_400_°C": "AlH(CH3)2 → AlH(CH3) + CH3", "log10 of a ceiling on the calculated channels' forward rate per second at 200, 300 and 400 °C": {"ωB97M-V": [-20.9, -14.0, -9.5], "PBE0-D3(BJ)": [-19.9, -12.5, -7.8], "r²SCAN-D4": [-18.8, -11.5, -6.9], "ωB97M(2)": [-21.1, -13.9, -9.3], "CCSD(T)": [-20.2, -13.2, -8.7]}, "notes_on_the_results": {"doubts": ["The splitting of Al2H2(CH3)4 or Al3H3(CH3)6 isn't counted as decomposition. In ωB97M-V, under 0.1% of the formula units in 10 Pa are single AlH(CH3)2 at 100 °C, and 99.9% at 400 °C. The total lacks their reactions with each other, and the oligomers' own channels."]}}}}, "simulated_growth": {"about": "Simulated every 25 °C. Growth is the metal's atoms a nm² in the last cycle, and counts from 0.15. It's unlimited, as in chemical vapour deposition, if it's over 30 or if a dose of the precursor by itself still deposits over a quarter as much after 200 to 1,900 s of it, on the shared steps, which lack any traps or routes that this cycle's add. That deposit may then still be changing, by tenfold or more. What one reactant deposits otherwise is named at about that share, and etching is a net loss of the metal. Such rates assume an endless supply of gas. Self-limited growth needn't be saturated, since the cycle may clear the residues that stop a reactant by itself. A window is where growth is self-limited, the metal's share of the deposit is within 9 at.% of the film's, the precursor doesn't go on depositing with its residues, and no foreign solid is named. One is named only if it's favoured at the end of every dose (in unlimited growth, of the precursor's), among the elements and the incomplete set of compounds, nearly all binary, that were calculated. The face also has to hold over one atom a nm² of each of its foreign elements, even if only in whole ligands, so a solid may be favoured within a window too. Of several, the one that gains most for each of its atoms is named, though another may be more stable. All four functionals put every checked deposition from a halide, a carbonyl or RuO4 too far uphill, by about half of its enthalpy's mean size, so a lack of growth, or etching, may be false even where they agree.", "doubt": "As the precursor lands, a ligand already lets go of much of its hold on the metal, so its binding includes that, and its first barriers aren't those of the whole molecule. Whether a search finds such a form is partly chance, and can make similar precursors' binding differ by over 2 eV. The precursor's carbon has no sink in the model's main runs, so any that stays shuts the face, and limits the growth by assumption. A lack of deposition by the precursor alone, or a window's upper end, is therefore no sign that it's stable. In the other limit, if its carbon can also become graphite with no barrier, which may be too easy, the precursor alone still stops up to 650 °C in rev-vdW-DF2. Other residues, or fragments that don't reach bare C, can still shut the face, so that is no sign of stability either. No calculated solid limits how fast AlH3 can leave, so that volatility is assumed. Near or below the simulated amounts of F* and O*, DFT's layers rebuild the face or react, so their saturation is unsure, and a real face may go on reacting.", "rev-vdW-DF2": {"outcomes": {"50 to 75 °C": "no growth of CuAl, with solid Al2O3 favoured; the co-reactant by itself, from the clean face, goes on depositing its own metal", "100 to 350 °C": "the cycles deposit an excess of the co-reactant's metal, with solid Al2O3 favoured; the co-reactant by itself, from the clean face, goes on depositing its own metal", "375 to 500 °C": "the cycles deposit an excess of the co-reactant's metal, off the film's composition, with solid Al2O3 favoured; the co-reactant by itself, from the clean face, goes on depositing its own metal", "525 to 650 °C": "the cycles deposit an excess of the co-reactant's metal, off the film's composition, with solid C favoured; the co-reactant by itself, from the clean face, goes on depositing its own metal"}, "°C": [100, 150, 200, 250, 300, 350, 400], "Cu in a cycle": [0, 0, 0, 0.011, 0, 0.057, 0.3], "Al in a cycle": [3.7, 92, 1800, 27000, 140000, 590000, 4100000], "Cu from the precursor alone, with no sink for its carbon": [0, 0, 0, 0, 0, 0, 0], "Cu from the precursor alone, if its residues can form solids, and its carbon graphite, with no barrier": [0, 0, 0, 0, 0, 0, 0], "atoms from AlH(CH3)2 alone, in one dose after a long exposure of the clean face": [52, 1500, 19000, 160000, 840000, 3100000, 4400000], "still_changing_in_the_last_cycle": "100, 200 and 275 to 300 °C", "C left in broken ligands by its first dose": [5.7, 5.7, 5.7, 5.6, 5.4, 5.2, 5.2], "at_75_°C_where_the_cycles_give_no_growth": {"left_on_each_nm2": {"Al*": 8.5, "F*": 6.9, "AlH(CH3)*": 5.8, "AlH2(CH3)*": 2.2}, "most_limiting_step": "The face is still slowly filling with C, F and O, of which the doses remove less than they bring."}}, "r²SCAN+rVV10": {"outcomes": {"50 to 75 °C": "no growth of CuAl, with solid Al2O3 favoured", "100 to 200 °C": "no growth of CuAl, with solid Al2O3 favoured; the co-reactant by itself, from the clean face, goes on depositing its own metal", "225 to 350 °C": "the cycles deposit an excess of the co-reactant's metal, with solid Al2O3 favoured; the co-reactant by itself, from the clean face, goes on depositing its own metal", "375 to 450 °C": "the cycles deposit an excess of the co-reactant's metal, off the film's composition, with solid Al2O3 favoured; the co-reactant by itself, from the clean face, goes on depositing its own metal", "475 to 575 °C": "the cycles deposit an excess of the co-reactant's metal, off the film's composition, with solid Al4C3 favoured; the co-reactant by itself, from the clean face, goes on depositing its own metal", "600 to 650 °C": "the cycles deposit an excess of the co-reactant's metal, off the film's composition, with solid C favoured; the co-reactant by itself, from the clean face, goes on depositing its own metal"}, "°C": [100, 150, 200, 250, 300, 350, 400], "Cu in a cycle": [0, 0, 0, 0.0093, 0, 0.056, 0.35], "Al in a cycle": [0.028, 0.038, 0.0068, 1100, 9200, 140000, 920000], "Cu from the precursor alone, with no sink for its carbon": [0.019, 0, 0, 0, 0, 0, 0], "Cu from the precursor alone, if its residues can form solids, and its carbon graphite, with no barrier": [0.019, 0, 0, 0, 0, 0, 0], "atoms from AlH(CH3)2 alone, in one dose after a long exposure of the clean face": [0.27, 11, 300, 4600, 37000, 210000, 940000], "still_changing_in_the_last_cycle": "125 to 150 and 275 to 300 °C", "C left in broken ligands by its first dose": [4.3, 6.0, 6.3, 6.1, 5.8, 5.8, 5.7], "at_200_°C_where_the_cycles_give_no_growth": {"left_on_each_nm2": {"F*": 7.0, "AlH(CH3)*": 6.4, "Al*": 2.5, "AlH2(CH3)*": 1.2}, "most_limiting_step": "None was confirmed. Making CH3* → CH3(g) ten times faster both ways raises the growth a few cycles later from 3.7e-06 to 6e-06, the most of 11 tried that pile up no residue, but that gain fades. Over the last 20 of 200 more cycles the mean growth is 0.00062 with that haste, and 0.00062 without. No other step was followed so long."}}, "optB88-vdW": {"outcomes": {"50 to 150 °C": "no growth of CuAl, with solid Al2O3 favoured; the co-reactant by itself, from the clean face, goes on depositing its own metal", "175 to 475 °C": "the cycles deposit an excess of the co-reactant's metal, with solid Al2O3 favoured; the co-reactant by itself, from the clean face, goes on depositing its own metal", "500 to 525 °C": "the cycles deposit an excess of the co-reactant's metal, off the film's composition, with solid Al2O3 favoured; the co-reactant by itself, from the clean face, goes on depositing its own metal", "550 to 650 °C": "the cycles deposit an excess of the co-reactant's metal, off the film's composition, with solid C favoured; the co-reactant by itself, from the clean face, goes on depositing its own metal"}, "°C": [100, 150, 200, 250, 300, 350, 400], "Cu in a cycle": [0, 0, 0, 0, 0.0053, 0.0099, 0], "Al in a cycle": [0, 0, 95, 1400, 9800, 42000, 160000], "Cu from the precursor alone, with no sink for its carbon": [0, 0, 0, 0, 0, 0, 0], "Cu from the precursor alone, if its residues can form solids, and its carbon graphite, with no barrier": [0, 0, 0, 0, 0, 0, 0], "atoms from AlH(CH3)2 alone, in one dose after a long exposure of the clean face": [9.0, 270, 4100, 38000, 220000, 790000, 2200000], "still_changing_in_the_last_cycle": "350 to 375 °C", "C left in broken ligands by its first dose": [6.7, 6.0, 5.7, 5.7, 5.7, 5.6, 5.6], "at_150_°C_where_the_cycles_give_no_growth": {"left_on_each_nm2": {"F*": 7.2, "Al(CH3)2*": 2.9, "Al(CH3)*": 1.7, "O*": 0.91}}}, "RPBE": {"outcomes": {"50 to 75 °C": "no growth of CuAl, with solid Al2O3 favoured; the co-reactant by itself, from the clean face, goes on depositing its own metal", "100 to 375 °C": "the cycles deposit an excess of the co-reactant's metal, with solid Al2O3 favoured; the co-reactant by itself, from the clean face, goes on depositing its own metal", "400 to 500 °C": "the cycles deposit an excess of the co-reactant's metal, off the film's composition, with solid Al2O3 favoured; the co-reactant by itself, from the clean face, goes on depositing its own metal", "525 to 650 °C": "the cycles deposit an excess of the co-reactant's metal, off the film's composition, with solid C favoured; the co-reactant by itself, from the clean face, goes on depositing its own metal"}, "°C": [100, 150, 200, 250, 300, 350, 400], "Cu in a cycle": [0, 0, 0, 0, 0.014, 0.073, 0.17], "Al in a cycle": [1.8, 23, 270, 2300, 25000, 200000, 210000], "Cu from the precursor alone, with no sink for its carbon": [0, 0, 0, 0, 0, 0, 0], "Cu from the precursor alone, if its residues can form solids, and its carbon graphite, with no barrier": [0, 0, 0, 0, 0, 0, 0], "atoms from AlH(CH3)2 alone, in one dose after a long exposure of the clean face": [44, 880, 7200, 33000, 130000, 210000, 210000], "still_changing_in_the_last_cycle": "275 to 325 °C", "C left in broken ligands by its first dose": [3.9, 3.7, 3.5, 3.4, 3.3, 3.1, 3.0], "at_75_°C_where_the_cycles_give_no_growth": {"left_on_each_nm2": {"Al*": 5.5, "F*": 5.5, "AlH(CH3)*": 4.4, "O*": 0.92}, "most_limiting_step": "The face is still slowly filling with F and O, of which the doses remove less than they bring."}}, "rev-vdW-DF2, if every adsorbate crowds every other": {"50 to 100 °C": "no growth of CuAl, with solid Al2O3 favoured", "125 to 275 °C": "no growth of CuAl, with solid Al2O3 favoured; the co-reactant by itself, from the clean face, goes on depositing its own metal", "300 to 425 °C": "the cycles deposit an excess of the co-reactant's metal, with solid Al2O3 favoured; the co-reactant by itself, from the clean face, goes on depositing its own metal", "450 °C": "the cycles deposit an excess of the co-reactant's metal, off the film's composition, with solid Al2O3 favoured; the co-reactant by itself, from the clean face, goes on depositing its own metal", "475 to 550 °C": "the cycles deposit an excess of the co-reactant's metal, off the film's composition, with solid Al4C3 favoured; the co-reactant by itself, from the clean face, goes on depositing its own metal", "575 to 650 °C": "the cycles deposit an excess of the co-reactant's metal, off the film's composition, with solid C favoured; the co-reactant by itself, from the clean face, goes on depositing its own metal"}}, "one_simulated_cycle": {"about": "Cycle 69 of rev-vdW-DF2's simulation at 375 °C, on each nm². Only the largest amounts are given.", "doses": [{"dose": "Cu(hfac)(cod)", "gases_given_off_less_taken_up": {"Cu(hfac)(cod)(g)": -0.17, "cod(g)": 0.084, "cyclo[CH2CH2CHCHCHCHCHCH](g)": 0.084, "H2(g)": 0.083}, "left_after_its_purge": {"O*": 9.1, "Al*": 8.4, "F*": 1.0, "CCCHC(C)O*": 0.17}, "change_in_solids": {"Al(s)": -0.28, "CuAl2(s)": 0.12, "Cu2Al3(s)": 0.021}}, {"dose": "AlH(CH3)2", "gases_given_off_less_taken_up": {"AlH(CH3)2(g)": -3000000, "Al(CH3)3(g)": 2200000, "H2(g)": 1600000, "[AlH(CH3)2]2(g)": -130000, "AlH2(CH3)(g)": 1600, "CH4(g)": 54, "CH3(g)": 42}, "left_after_its_purge": {"O*": 8.9, "Al*": 8.4}, "change_in_solids": {"Al(s)": 1100000}}]}, "simulated_window_up_to_400_°C": {"rev-vdW-DF2": "none", "r²SCAN+rVV10": "none", "optB88-vdW": "none", "RPBE": "none", "agreement": "No functional has one.", "rev-vdW-DF2, if every adsorbate crowds every other": "none", "rev-vdW-DF2, if the steps whose tops weren't found have no barrier": "none"}}